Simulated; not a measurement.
{"formula": "CaLa2PtO6", "space_group": "P2_1/c", "property": "elastic stiffness", "method": {"name": "r²SCAN, from the stresses under strains of about 1% with the atoms relaxed, at 0 K", "program": "dft", "known_error": "In our tests of r²SCAN on semiconductors and insulators without moments, the bulk modulus was typically 6% from the measured one (167 crystals), and the shear modulus 4%, mostly too high (57)."}, "notes": ["The constants are the independent ones, in Voigt's notation, with x along a and y in the plane of a and b.", "The first three moduli are a polycrystal's, as Hill's means of Reuss's and Voigt's bounds, and they give the sound speeds and the Debye temperature. The hydrostatic bulk modulus is a single crystal's, in the limit of zero pressure. The minimum conductivity is Cahill's estimate of what vibrations alone would carry in the same solid fully disordered, at high temperature, and isn't the crystal's.", "An elastically stable crystal can still have unstable vibrations.", "The values leave out spin–orbit coupling.", "The remaining notes are on the crystal's structure and ground state.", "In our tests on compounds of Rh, Ir, Pd, Pt or Au with oxygen or a halogen, the gap in r²SCAN was typically 30 to 50% narrower than HSE06's, which may itself be too wide."], "values": {"bulk_modulus_GPa": 151, "shear_modulus_GPa": 58.1, "young_modulus_GPa": 154, "poisson_ratio": 0.33, "elastically_stable": true, "elastic_constants_GPa": {"C11": 220, "C12": 145, "C13": 98.3, "C22": 218, "C23": 98.1, "C33": 244, "C44": 59.6, "C55": 43.8, "C66": 90.2, "C15": -4.1, "C25": 4.0, "C35": -4.7, "C46": 4.1}, "density_g_per_cm3": 7.33, "hydrostatic_bulk_modulus_GPa": 151, "bulk_modulus_bounds_GPa": [151, 152], "shear_modulus_bounds_GPa": [54.7, 61.5], "universal_anisotropy_index": 0.62, "bulk_over_shear_modulus": 2.61, "young_moduli_along_x_y_z_GPa": [118, 116, 190], "linear_compressibilities_along_x_y_z_per_TPa": [2.07, 2.12, 2.42], "longitudinal_sound_speed_km_per_s": 5.59, "transverse_sound_speed_km_per_s": 2.81, "mean_sound_speed_km_per_s": 3.16, "debye_temperature_K": 392, "minimum_lattice_thermal_conductivity_W_per_m_K": 1.1}, "structure": {"cell": {"a": 5.689, "b": 5.939, "c": 9.909, "beta": 124.52}, "sites": [["Ca", "2a", 0, 0, 0], ["La", "4e", 0.266, 0.0572, 0.7491], ["Pt", "2d", 0.5, 0, 0.5], ["O", "4e", 0.1575, 0.0417, 0.2663], ["O", "4e", 0.2646, 0.6872, 0.0532], ["O", "4e", 0.3801, 0.2154, 0.0605]], "relaxed_in": "r²SCAN", "starting_structure": "a calculated one from the Alexandria database"}, "ground_state": {"method": "r²SCAN", "program": "dft", "energy_above_hull_meV_per_atom": 0, "magnetic_order": "none"}, "run_times": {"this_property": ["r²SCAN relaxation in a fixed cell for the elastic constants, 9 runs (20 atoms, 72 k-points): from 10 s (1 step) to 34 s (6 steps) on 16 vCPUs (AMD EPYC), summing to 3.2 min."]}}